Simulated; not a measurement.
{"material": "amorphous SiO₂/largely crystalline HfO₂ with an oxide layer of 75% Sr and 25% Li", "family": "dipole layers between amorphous silica and largely crystalline hafnia", "design": {"dopant": "Sr", "codopant": "Li", "share": 25}, "added_cations_1e14_per_cm2": {"Li": 1.81, "Sr": 5.44}, "method": "Learned potentials made this structure. NEP89 quenched the two films, and PET-MAD relaxed them, and then, with every mass set to 25 u, melted the middle of the stack at 5000 K, held it at 3200 K for 4.5 ps, cooled it to 1400 K in 9 ps and then to 100 K, and relaxed it. r²SCAN at 500 eV (PAW, Γ point, dipole correction) then relaxed it for up to 12 steps, towards 0.12 eV/Å. Atoms tagged 0 stayed where the potentials put them, and those tagged 2 moved as one body. The undoped stacks' and crystalline oxides' values were calculated beforehand in the DFT code, with the same PAW files. A threshold shift is the vacuum step of a blank, which is the same stack with a layer of HfO₂, less this stack's.", "check_against_measurements": "This method missed its check: for six elements, differences between mean shifts were 0.32 V off, where 0.25 was allowed and predicting no change gives 0.44. That supports a large change's direction, and not its size. The other quantities are unchecked. No measured shift was compared for Li. Measured with Sr alone, in other stacks: the most negative of five caps of unknown dose (Kirsch et al., Applied Physics Letters, 2008), whose shifts were 0.25 to 0.6 V in size (Sivasubramani et al., VLSI Symposium 2007).", "limits": "There is no silicon channel, gate metal or fixed charge, and the layer was put at the interface by hand. The potentials have no explicit long-range electrostatics. PET-MAD's energies favour large dipoles more than r²SCAN's do, so it probably exaggerates differences between layers. The slab's free faces can set its gap. The melt's height is fixed by an assumed volume for each oxide, which the added thickness mostly repeats.", "note": "This is one small glass. Its step scatters from glass to glass by 0.6 to 1.2 V, depending on the layer, so only the mean of many is a prediction. A state's shares are as the DFT code divides it among the atoms, and another division would give other shares.", "zero_of_the_shifts": "The blank only adds HfO₂ to HfO₂, which should shift nothing, yet its vacuum step lies 0.26 ± 0.05 V from that of the stack with no layer, for an unknown cause. So the zero of these shifts is unsure by about that much, and those from the blank were mostly more negative than the measured ones.", "threshold_shift_of_all_cells_V": {"mean": -1.219, "standard_error": 0.075, "cells": 128, "mean_from_the_stack_with_no_layer": -0.954}, "r2SCAN": {"vacuum_step_hafnia_less_silica_eV": -0.25, "slab_gap_eV": 3.895, "highest_filled_state_shares": {"O": 0.94, "Si": 0.0, "Hf": 0.06, "Li": 0.0, "Sr": 0.0}, "lowest_empty_state_shares": {"O": 0.59, "Si": 0.08, "Hf": 0.21, "Li": 0.01, "Sr": 0.11}, "threshold_shift_V": -1.452, "largest_force_left_eV_per_angstrom": 0.12, "dopants": {"Li": {"effective_coordination_number": 3.27, "oxygen_bond_angstrom": 1.893, "share_of_its_oxygens_on_Si": 0.71, "share_of_its_oxygens_on_Hf": 0.57}, "Sr": {"effective_coordination_number": 5.31, "oxygen_bond_angstrom": 2.532, "share_of_its_oxygens_on_Si": 0.34, "share_of_its_oxygens_on_Hf": 0.79}}, "Si_O_Si_bridges": 43, "oxygens_on_one_Si": 10, "O_O_bonds": 0}, "structure_from_the_learned_potentials": {"cell_angstrom": [10.5, 10.5, 28.0], "elements": "O O O O O Si Si Si Si O Si Si O O O O O O O O Si Si O O Si Si O O O O Si O O Si Si O O Si O O Si Si Si Si O Si O O O O O O Si Si O O O Si O O O O O Si O O O O O Si O O Hf O Hf Hf Hf Hf O O O O O O O O O O O Hf O O O O O O O O O O O O O O Hf Hf Hf O O O O O Hf Hf Hf O O O O O Hf Hf Hf Hf Hf Hf O Hf O Hf Hf O O O O O Hf Hf O O Hf O O O O O Li Sr O Sr Li O Sr O O Sr Sr Sr O", "tags": "011010011110010011100101011000111100001111111011100001110000000000111001221111211121211221222121121212211212212121211212122122221122111121222112111111111111111", "positions_angstrom": [[1.5, 6.109, 8.34], [0.284, 1.938, 11.397], [1.965, 7.901, 11.609], [9.453, 1.032, 5.013], [0.765, 10.041, 11.007], [4.208, 8.184, 6.018], [9.647, 2.476, 5.808], [9.474, 4.8, 10.483], [0.502, 8.452, 11.222], [4.401, 8.597, 11.16], [7.178, 3.877, 9.22], [3.072, 6.487, 8.206], [7.533, 4.379, 7.709], [8.624, 5.873, 11.365], [8.498, 3.562, 5.394], [2.8, 2.696, 7.332], [1.872, 1.391, 9.431], [4.95, 2.565, 13.384], [6.476, 5.123, 10.038], [9.347, 2.106, 7.371], [7.524, 4.675, 6.122], [0.991, 3.242, 12.08], [7.769, 8.031, 7.451], [4.372, 1.93, 10.842], [6.704, 9.218, 7.481], [0.08, 6.735, 8.634], [6.417, 5.697, 12.688], [3.265, 4.152, 5.247], [8.193, 6.123, 5.738], [9.105, 8.671, 5.211], [7.28, 9.228, 15.294], [8.89, 9.418, 15.482], [9.579, 0.67, 9.446], [5.385, 1.277, 9.78], [9.963, 10.041, 5.524], [0.976, 9.902, 5.005], [5.645, 8.907, 6.296], [2.952, 1.328, 8.196], [6.141, 0.023, 10.55], [6.912, 0.005, 14.29], [6.982, 6.108, 11.266], [3.427, 7.239, 11.276], [0.532, 0.889, 10.183], [3.793, 2.038, 12.363], [9.686, 5.482, 9.054], [2.338, 2.895, 5.775], [7.263, 3.536, 14.707], [3.536, 6.602, 9.773], [0.375, 4.494, 11.231], [3.351, 7.867, 7.371], [0.69, 3.065, 5.643], [9.98, 10.101, 7.146], [4.397, 5.188, 5.886], [5.803, 8.892, 10.392], [5.813, 8.844, 8.786], [3.041, 0.794, 12.982], [5.934, 4.643, 5.682], [2.359, 10.478, 5.62], [3.961, 5.355, 7.454], [3.424, 9.337, 5.198], [2.252, 0.192, 7.252], [2.692, 1.472, 5.025], [4.458, 0.77, 8.46], [8.807, 7.499, 6.344], [10.143, 7.243, 7.208], [4.354, 6.725, 5.271], [0.036, 7.845, 9.795], [8.523, 3.539, 10.114], [6.358, 2.467, 9.236], [9.003, 0.622, 7.928], [7.481, 0.161, 7.498], [10.015, 8.334, 12.458], [3.952, 5.092, 22.567], [5.102, 3.341, 22.991], [6.56, 8.488, 18.606], [6.232, 1.8, 14.921], [6.739, 5.646, 14.823], [10.202, 0.355, 16.406], [10.352, 3.351, 22.995], [7.428, 5.536, 16.809], [1.195, 7.489, 19.14], [2.403, 4.542, 17.252], [2.66, 3.349, 22.942], [0.959, 0.084, 14.88], [5.422, 5.093, 21.178], [7.019, 7.728, 14.758], [6.663, 3.439, 19.319], [5.421, 8.594, 21.175], [10.348, 10.35, 22.99], [4.888, 0.334, 17.503], [7.906, 10.348, 22.941], [7.948, 8.598, 20.984], [5.423, 1.596, 21.172], [6.438, 9.361, 16.702], [2.657, 10.346, 22.938], [6.493, 10.444, 19.25], [1.512, 3.256, 19.418], [2.701, 1.601, 20.983], [0.437, 9.028, 17.224], [2.699, 8.6, 20.978], [9.216, 0.274, 18.35], [5.099, 10.345, 22.988], [5.097, 6.843, 22.99], [4.9, 5.102, 15.005], [2.464, 8.539, 17.86], [1.287, 10.351, 21.465], [2.168, 1.432, 18.782], [7.95, 5.097, 20.986], [10.348, 6.847, 22.991], [4.55, 0.934, 15.609], [7.905, 6.851, 22.941], [4.507, 8.812, 18.272], [6.54, 3.345, 21.466], [7.773, 1.706, 18.693], [1.29, 3.351, 21.467], [1.236, 10.261, 19.414], [6.483, 6.607, 19.326], [7.952, 1.6, 20.984], [9.17, 1.706, 15.267], [7.909, 3.348, 22.942], [0.528, 4.09, 17.838], [3.95, 8.594, 22.564], [9.2, 8.598, 22.569], [7.938, 5.049, 18.667], [6.536, 6.845, 21.466], [9.203, 5.097, 22.57], [2.656, 6.85, 22.934], [3.955, 1.594, 22.566], [9.83, 5.607, 18.417], [9.338, 3.711, 14.777], [6.538, 10.346, 21.465], [0.171, 8.6, 21.179], [0.4, 3.24, 13.571], [6.614, 1.61, 17.006], [8.484, 8.061, 18.217], [2.624, 7.758, 16.099], [9.204, 1.6, 22.57], [10.102, 8.875, 19.022], [0.173, 1.604, 21.179], [2.701, 5.095, 20.981], [1.285, 6.849, 21.462], [8.998, 3.211, 18.19], [4.084, 1.912, 18.479], [0.171, 5.099, 21.177], [6.814, 7.715, 10.919], [3.669, 6.348, 12.557], [9.075, 6.84, 12.94], [2.404, 2.001, 15.199], [2.82, 0.004, 17.344], [2.86, 9.216, 14.041], [4.751, 4.874, 13.008], [0.114, 4.607, 15.937], [4.121, 4.395, 18.904], [2.612, 3.253, 12.209], [0.9, 1.942, 17.208], [9.56, 6.986, 16.246], [2.672, 5.633, 15.148], [9.596, 0.118, 13.257], [8.831, 5.586, 14.249]]}, "structure_after_r2SCAN": {"cell_angstrom": [10.5, 10.5, 28.0], "elements": "O O O O O Si Si Si Si O Si Si O O O O O O O O Si Si O O Si Si O O O O Si O O Si Si O O Si O O Si Si Si Si O Si O O O O O O Si Si O O O Si O O O O O Si O O O O O Si O O Hf O Hf Hf Hf Hf O O O O O O O O O O O Hf O O O O O O O O O O O O O O Hf Hf Hf O O O O O Hf Hf Hf O O O O O Hf Hf Hf Hf Hf Hf O Hf O Hf Hf O O O O O Hf Hf O O Hf O O O O O Li Sr O Sr Li O Sr O O Sr Sr Sr O", "tags": "011010011110010011100101011000111100001111111011100001110000000000111001221111211121211221222121121212211212212121211212122122221122111121222112111111111111111", "positions_angstrom": [[1.5, 6.109, 8.34], [0.264, 2.045, 11.343], [1.963, 7.985, 11.562], [9.453, 1.032, 5.013], [0.764, 10.119, 11.006], [4.208, 8.184, 6.018], [9.647, 2.476, 5.808], [9.435, 4.879, 10.456], [0.495, 8.526, 11.196], [4.402, 8.605, 11.149], [7.163, 3.904, 9.217], [3.072, 6.487, 8.206], [7.533, 4.379, 7.709], [8.576, 5.944, 11.326], [8.498, 3.562, 5.394], [2.8, 2.696, 7.332], [1.86, 1.418, 9.406], [4.96, 2.798, 13.234], [6.448, 5.173, 9.975], [9.347, 2.106, 7.371], [7.524, 4.675, 6.122], [0.968, 3.362, 12.016], [7.769, 8.031, 7.451], [4.349, 2.039, 10.751], [6.704, 9.218, 7.481], [0.088, 6.76, 8.636], [6.313, 5.814, 12.594], [3.265, 4.152, 5.247], [8.193, 6.123, 5.738], [9.105, 8.671, 5.211], [7.205, 9.448, 15.095], [8.812, 9.639, 15.319], [9.562, 0.688, 9.451], [5.374, 1.321, 9.757], [9.963, 10.041, 5.524], [0.976, 9.902, 5.005], [5.645, 8.907, 6.296], [2.952, 1.328, 8.196], [6.109, 0.071, 10.543], [6.86, 0.206, 14.072], [6.938, 6.175, 11.196], [3.404, 7.266, 11.258], [0.522, 0.955, 10.172], [3.794, 2.208, 12.276], [9.639, 5.538, 9.018], [2.338, 2.895, 5.775], [7.186, 3.819, 14.6], [3.541, 6.628, 9.758], [0.363, 4.604, 11.15], [3.351, 7.867, 7.371], [0.69, 3.065, 5.643], [9.98, 10.101, 7.146], [4.397, 5.188, 5.886], [5.786, 8.941, 10.382], [5.798, 8.877, 8.776], [3.05, 0.97, 12.901], [5.934, 4.643, 5.682], [2.359, 10.478, 5.62], [3.961, 5.355, 7.454], [3.424, 9.337, 5.198], [2.252, 0.192, 7.252], [2.692, 1.472, 5.025], [4.458, 0.77, 8.46], [8.807, 7.499, 6.344], [10.143, 7.243, 7.208], [4.354, 6.725, 5.271], [0.039, 7.899, 9.771], [8.499, 3.593, 10.13], [6.376, 2.48, 9.205], [9.003, 0.622, 7.928], [7.481, 0.161, 7.498], [10.011, 8.438, 12.435], [3.873, 5.393, 22.377], [5.023, 3.642, 22.802], [6.485, 8.767, 18.416], [6.284, 2.023, 14.796], [6.64, 5.874, 14.732], [10.068, 0.644, 16.228], [10.273, 3.652, 22.806], [7.346, 5.858, 16.675], [1.106, 7.789, 18.943], [2.328, 4.725, 17.056], [2.581, 3.65, 22.752], [0.81, 0.389, 14.694], [5.343, 5.393, 20.988], [6.954, 7.959, 14.533], [6.586, 3.733, 19.136], [5.342, 8.895, 20.985], [10.269, 10.651, 22.8], [4.823, 0.616, 17.323], [7.828, 10.649, 22.751], [7.87, 8.899, 20.794], [5.344, 1.896, 20.983], [6.364, 9.601, 16.499], [2.578, 10.646, 22.748], [6.41, 10.729, 19.057], [1.407, 3.531, 19.236], [2.622, 1.902, 20.793], [0.353, 9.355, 17.048], [2.62, 8.9, 20.788], [9.131, 0.571, 18.184], [5.02, 10.645, 22.798], [5.018, 7.143, 22.8], [4.818, 5.307, 14.964], [2.368, 8.858, 17.694], [1.208, 10.651, 21.275], [2.095, 1.733, 18.596], [7.871, 5.397, 20.796], [10.269, 7.148, 22.802], [4.56, 1.204, 15.436], [7.826, 7.152, 22.751], [4.419, 9.107, 18.07], [6.462, 3.646, 21.276], [7.698, 1.999, 18.544], [1.212, 3.652, 21.277], [1.184, 10.555, 19.216], [6.402, 6.9, 19.141], [7.873, 1.901, 20.795], [8.931, 1.927, 15.066], [7.83, 3.649, 22.753], [0.436, 4.351, 17.664], [3.871, 8.894, 22.374], [9.121, 8.898, 22.379], [7.867, 5.341, 18.516], [6.458, 7.145, 21.276], [9.124, 5.398, 22.38], [2.577, 7.15, 22.744], [3.876, 1.895, 22.376], [9.757, 5.881, 18.258], [9.262, 3.968, 14.642], [6.459, 10.647, 21.276], [0.092, 8.9, 20.989], [0.361, 3.422, 13.493], [6.568, 1.866, 16.858], [8.412, 8.357, 18.035], [2.492, 8.012, 15.955], [9.125, 1.9, 22.38], [10.014, 9.183, 18.848], [0.094, 1.904, 20.989], [2.622, 5.395, 20.791], [1.206, 7.149, 21.273], [8.906, 3.496, 17.972], [4.008, 2.203, 18.283], [0.092, 5.399, 20.987], [6.845, 7.794, 10.867], [3.574, 6.336, 12.513], [8.864, 7.098, 12.855], [2.393, 2.224, 15.116], [2.744, 0.32, 17.116], [2.636, 9.439, 13.926], [4.712, 4.909, 12.996], [0.035, 4.893, 15.771], [4.083, 4.696, 18.682], [2.583, 3.383, 12.101], [0.78, 2.212, 17.023], [9.525, 7.262, 16.091], [2.578, 5.868, 14.988], [9.447, 0.29, 13.106], [8.746, 5.815, 14.122]]}, "run_times": ["melt and quench of 2 cells with the learned potential PET-MAD, 64 runs (159 atoms): 2,457 to 6,247 s each on 4 vCPUs (AMD EPYC, Intel Xeon).", "r²SCAN relaxation, 128 runs (159 atoms): 148 to 805 s each on 16 vCPUs (AMD EPYC, Intel Xeon).", "HSE06 single point, 4 runs (159 atoms): 485 to 818 s each on 16 vCPUs (AMD EPYC, Intel Xeon)."]}